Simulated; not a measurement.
{"formula": "Ca2MgMoN4", "space_group": "Pmn2_1", "property": "spin–orbit splittings at the band edges", "method": {"name": "r²SCAN with spin–orbit coupling", "program": "dft", "known_error": "In our tests on 11 semiconductors with no atom heavier than tellurium, r²SCAN's split-off energies were typically 5% under the measured ones (in Carrier and Wei, arXiv:cond-mat/0403409), while its gaps are usually too narrow, and its spin splittings have had only one test against measurement (Sakano et al., arXiv:1205.3005)."}, "notes": ["The bands, and so the gap, were made self-consistent with spin–orbit coupling, with no atom moved.", "Coordinates of k are in the reciprocal axes of the conventional cell.", "The remaining notes are on the crystal's structure and ground state.", "The gap in r²SCAN is typically 20 to 30% too narrow, by our tests."], "structure": {"cell": {"a": 7.074, "b": 6.424, "c": 5.386}, "sites": [["Ca", "4b", 0.2469, 0.1761, 0], ["Mg", "2a", 0, 0.3477, 0.4823], ["Mo", "2a", 0, 0.6615, 0.973], ["N", "2a", 0, 0.3949, 0.1008], ["N", "2a", 0, 0.6385, 0.635], ["N", "4b", 0.2274, 0.8066, 0.0479]], "relaxed_in": "r²SCAN", "starting_structure": "a calculated one from the Alexandria database"}, "values": {"r²SCAN_gap_without_the_coupling_eV": 2.84, "r²SCAN_gap_with_the_coupling_eV": 2.84, "valence_top_at": "zone-boundary point k = (0, 0.5, 0)", "conduction_bottom_at": "near k = (0, 0.5, 0.17)", "valence_spin_splitting_meV": 0, "valence_spin_splitting_coefficient_α_eV_Å": "under 0.05", "conduction_spin_splitting_meV": 0}, "ground_state": {"method": "r²SCAN", "program": "dft", "energy_above_hull_meV_per_atom": 35, "magnetic_order": "none"}, "notes_on_the_results": {"notes": ["Without the coupling, neither edge is a threefold level that lies clear of the other bands, so no split-off energy is given.", "Spins at the valence edge: the band's two branches lie within 1 meV of each other. Near the zone-boundary point k = (0, 0.5, 0) they have no splitting that is linear in k, or one with a coefficient under 0.05 eV Å. The fit gives about 0.005, which is too small to be resolved here.", "Spins at the conduction edge: the band's two branches lie within 1 meV of each other. The edge lies 0.194 Å⁻¹ from the zone-boundary point k = (0, 0.5, 0), where time reversal makes them meet, and 22 meV lower than the band there. That is more than the splitting, so the edge has been moved by something else, and no linear coefficient describes it."]}, "run_times": {"this_property": ["r²SCAN+SOC single point with band energies (16 atoms, 48 k-points, with a search for the band edges over many further k-points): 50 s on 16 vCPUs (AMD EPYC)."]}}